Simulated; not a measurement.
{"formula": "BaGdCuO2(BO3)", "space_group": "P4bm", "property": "relaxed structure and formation energy", "method": {"name": "r²SCAN", "program": "dft", "known_error": "On oxides and halides in our tests, it missed measured formation enthalpies by 0.07 eV per atom and volumes by 1% on average. Its competing phases and elements may have used any of our builds. Put on one zero, their energies agreed within 0.13 meV per atom in nine of ten, but about one magnetic run in fifty ended in another state."}, "notes": ["A learned potential took the relaxation's first steps, and DFT finished it. No distortion of lower symmetry was looked for, except any that an order of spins or orbitals brings, so the crystal may be unstable against one.", "The hull is built from a list of measured and predicted phases of these elements, in the same method. Most of those were relaxed by a learned potential and then loosely by DFT, which in a few left the potential's cell as it was.", "In our tests the cohesive energies of 22 transition metals missed by 0.4 eV per atom on average, and a compound carries its elements' errors in proportion.", "A label such as O1 counts that element's sites, in the structure's order.", "Our list of phases has no other structure of this formula, so none was compared.", "The relaxed crystal is itself among the listed phases, one from the Materials Project.", "r²SCAN can choose the wrong magnetic order, or give one to a crystal that really has none."], "caution": "Some of these results are doubtful; see the notes after them.", "values": {"formation_energy_eV_per_atom": -2.721, "energy_above_hull_meV_per_atom": 0, "cohesive_energy_eV_per_atom": 6.09, "band_gap_eV": 0.57, "gap_is_direct": false, "least_direct_gap_eV": 1.37, "density_g_per_cm3": 6.7, "volume_Å3_per_atom": 12.36, "magnetic_order": "antiferromagnetic", "kind_of_order_is_decided_in_this_method": false, "net_moment_μB_per_formula_unit": 0.0, "dimensions_of_bonding": 3, "is_polar": true, "nearest_neighbours_Å": {"B–O": 1.38, "Cu–O": 1.92, "Gd–O": 2.43, "Ba–O": 2.77}, "neighbours": {"Ba": "12 O (4 at 2.77, 4 at 2.91 and 4 at 3.24 Å) [distorted BaO₁₂ cuboctahedron]", "Gd": "8 O (4 at 2.43 and 4 at 2.44 Å)", "Cu": "5 O (2 at 1.92, 2 at 1.95 and 1 at 2.53 Å)", "B": "3 O at 1.38 Å", "O1": "1 B at 1.38 Å, 1 Cu at 2.53 Å and 4 Ba at 2.77 Å", "O2": "1 B at 1.38 Å, 2 Gd at 2.43 Å and 2 Ba at 3.24 Å", "O3": "2 Cu at 1.92 and 1.95 Å (174° apart), 2 Gd at 2.44 Å and 2 Ba at 2.91 Å"}, "shortest_distances_of_other_pairs_Å": {"Gd–Cu": 3.17, "Ba–B": 3.3, "Ba–Cu": 3.43, "Ba–Gd": 3.67, "Ba–Ba": 3.86, "Gd–Gd": 3.86, "Cu–Cu": 3.86}, "lowest_mixture_of_other_formulas": [{"formula": "Ba3Gd(BO3)3", "space_group": "R-3", "share_of_atoms": 0.593, "formation_energy_eV_per_atom": -3.134, "structure_is_by_analogy": true}, {"formula": "CuO", "space_group": "C2/c", "share_of_atoms": 0.222, "formation_energy_eV_per_atom": -0.771, "structure_is_from": "the Materials Project"}, {"formula": "Gd2O3", "space_group": "Ia-3", "share_of_atoms": 0.185, "formation_energy_eV_per_atom": -3.722, "structure_is_from": "the Materials Project"}], "energy_above_that_mixture_meV_per_atom": -3}, "structure": {"cell": {"a": 5.465, "c": 7.451}, "sites": [["Ba", "2a", 0, 0, 0], ["Gd", "2a", 0, 0, 0.4924], ["Cu", "2b", 0.5, 0, 0.2777], ["B", "2b", 0.5, 0, 0.7529], ["O", "2b", 0.5, 0, 0.9387], ["O", "4c", 0.157, 0.657, 0.6641], ["O", "4c", 0.2524, 0.7524, 0.2922]], "relaxed_in": "r²SCAN", "before_relaxation": {"source": "a calculated one from the Materials Project", "space_group": "P4bm", "cell": {"a": 5.513, "c": 7.542}, "sites": [["Ba", "2a", 0, 0, 0], ["Gd", "2a", 0, 0, 0.4961], ["Cu", "2b", 0.5, 0, 0.278], ["B", "2b", 0.5, 0, 0.7586], ["O", "2b", 0.5, 0, 0.9438], ["O", "4c", 0.1575, 0.6575, 0.6708], ["O", "4c", 0.2527, 0.7527, 0.2982]]}}, "notes_on_the_results": {"notes": ["Through its 12 O, Ba shares faces with 4 Ba, 2 Gd and 4 Cu, edges with 4 B, and corners with 4 Ba and 8 Gd. Through its 8 O, Gd shares faces with 2 Ba, edges with 4 Gd and 4 Cu, and corners with 8 Ba and 4 B. Through its 5 O, Cu shares faces with 4 Ba, edges with 4 Gd, and corners with 4 Cu (Cu–O–Cu 174°) and 1 B. Through its 3 O, B shares edges with 4 Ba, and corners with 4 Gd and 1 Cu.", "The formation energy is relative to bcc Ba, ferromagnetic hcp Gd, fcc Cu, α-rhombohedral B and O₂ molecules.", "The magnetic order is undecided, since the lowest states are too close to rank with confidence.", "The band gap is indirect, from X to M. The least direct gap lies at A.", "Without a U, the gap in r²SCAN of a compound with moments on an open d shell can be several times too narrow."]}, "run_times": {"relaxation_and_ground_state": ["r²SCAN single point, 11 runs (spin-polarised): from 21 s (18 atoms, 108 k-points, light settings) to 3.5 min (36 atoms, 54 k-points, light settings) on 4 vCPUs, summing to 11 min.", "r²SCAN single point, 11 runs (spin-polarised): from 14 s (18 atoms, 245 k-points) to 1.8 min (36 atoms, 90 k-points, light settings) on 16 vCPUs, summing to 7.7 min.", "r²SCAN relaxation (18 atoms, 245 k-points, spin-polarised, 6 steps): 5 s on one H100 GPU.", "r²SCAN relaxation, 3 runs (18 atoms, 245 k-points, spin-polarised): from 23 s (8 steps) to 77 s (6 steps) on 16 vCPUs, summing to 2.5 min.", "r²SCAN single point with band energies, 2 runs (18 atoms, 245 k-points, spin-polarised): 3.5 min (bands at 60 k-points) and 5.5 min (bands at 189 k-points) on 4 vCPUs (Intel Xeon 6975P-C).", "Together these used 4.1 vCPU-hours and 5 s of an H100."]}}